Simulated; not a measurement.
{"formula": "V2MnFe", "space_group": "P4/mmm", "property": "orbital make-up of the electronic states", "method": {"name": "r²SCAN, with Löwdin's projections of the states", "program": "our DFT code", "known_error": "In our tests on 61 crystals, our DFT code and VASP agreed within 0.05 eV on a centre and 1 point on a share nine times in ten, but another choice of orbitals often changes a share by 10 to 60% of itself, and typically moves a centre by 0.1 eV, or by 0.3 for an early metal's d and 0.7 for a metal's p."}, "notes": ["Our DFT code projects the states on free atoms' orbitals, made orthogonal by Löwdin's method, and our own script averages over energy, so counts and shares are approximate.", "A shell's centre is the mean energy of the middle 80% of its filled states, over all its element's atoms, and its marks are the means around their 10% and 90% points. Its count includes its share of the bonds, so a formally empty shell has one too.", "Energies are from the Fermi level, and states are counted down to −12 eV, or −17 for V 3d. A shell may have gaps between its marks, so its centre is a mean and needn't be a level. Weight in a distant band can pull a mark far out, and the centre too.", "Densities of states are of both spins, and are converged to about 5%, except beside narrow peaks and in dips. Those at the Fermi level are averaged over about 0.1 eV, so beside a steep edge they take in its tail.", "The rest of the states lies in shells that aren't named, such as most elements' outer s, or in no orbital, as between the atoms. Most metals' empty p shells aren't projected on, so their neighbours' counts and shares take in part of that weight.", "The remaining notes are on the crystal's structure and ground state.", "r²SCAN puts the magnetic metals Cr, Fe and Co too low in energy beside many of their compounds, so one that has been made can seem unstable, most of all where that element is among its competing phases.", "r²SCAN can give a metal moments that are too large, or that the real one lacks, and can choose the wrong order.", "r²SCAN's large moments on V made several metals' volumes over 5% too large in our tests."], "values": {"filled_shells": {"V 3d": {"electrons_per_atom": 3.9, "centre_eV": -2.15, "lower_mark_eV": -4.0, "upper_mark_eV": -0.7}, "Mn 3d": {"electrons_per_atom": 5.8, "centre_eV": -2.69, "lower_mark_eV": -4.0, "upper_mark_eV": -1.2}, "Fe 3d": {"electrons_per_atom": 6.7, "centre_eV": -3.19, "lower_mark_eV": -4.4, "upper_mark_eV": -1.4}}, "states_at_the_fermi_level_per_eV_per_atom": 0.4, "mean_states_per_eV_per_atom_in_ranges_from_the_fermi_level": {"−1.5 to 0 eV": 0.85, "−0.3 to 0 eV": 0.52, "0 to 0.3 eV": 0.46, "0 to 1.5 eV": 1.14}, "shares_at_the_fermi_level_percent": {"V 3d": 48, "Fe 3d": 15, "Mn 3d": 14, "the rest": 24}, "states_at_the_fermi_level_per_eV_per_atom_of_its_element": {"V 3d": 0.38, "Mn 3d": 0.22, "Fe 3d": 0.24}}, "structure": {"cell": {"a": 4.217, "c": 2.976}, "sites": [["V", "2e", 0, 0.5, 0.5], ["Mn", "1a", 0, 0, 0], ["Fe", "1c", 0.5, 0.5, 0]], "relaxed_in": "r²SCAN", "starting_structure": "a calculated one from the Alexandria database"}, "ground_state": {"method": "r²SCAN", "program": "our DFT code", "energy_above_hull_meV_per_atom": 14, "magnetic_order": "ferrimagnetic"}, "notes_on_the_results": {"notes": ["Within 1.5 eV of the Fermi level the density of states, per eV and atom and averaged over about 0.1 eV, is highest (1.72) at +1.20 eV. Within 1.5 eV of the Fermi level it is lowest (0.40) at +0.05 eV."]}, "run_times": {"this_property": ["Our DFT code, r²SCAN single point with density of states (4 atoms, 972 k-points, 5,632-point k-mesh for the density of states, spin-polarised): 31 s on 4 vCPUs (AMD EPYC)."]}}